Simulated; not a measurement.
{"formula": "BiOBr", "space_group": "P4/nmm", "property": "the phonon spectrum, its stability, and the vibrational entropy and zero-point energy", "method": {"name": "harmonic phonons, starting from the crystal as relaxed in r²SCAN+rVV10", "program": "dft", "settings": {"functional": "r2SCAN"}, "run_in": "r²SCAN+rVV10", "as_run": ["Harmonic phonons with r²SCAN+rVV10, by frozen waves at 12 distinct wavevectors, interpolated by phonopy from a superlattice that is at least 15 Å across. The LO–TO splitting is from Born charges and ε∞ found by perturbation theory with r²SCAN."], "by_quantity": ["standard entropy: r²SCAN+rVV10, harmonic, at 298 K", "heat capacity: r²SCAN+rVV10, harmonic, at constant volume, at 298 K", "highest phonon at Γ without LO–TO splitting: r²SCAN+rVV10, harmonic"], "in_general": "Force constants come from frozen waves, after relaxing the crystal again if the functional is another, and the LO–TO splitting from Born charges. Anharmonicity is left out, so a structure that heat keeps stable can have imaginary modes. Soft modes depend strongly on the cell, and therefore on the functional. Nine in ten simple crystals' entropies lie within 6% of measured ones (76 tests; CRC Handbook; Robie and Hemingway, 1995). The DFT code gives the forces and Born charges. Our own scripts find the force constants and frequencies at the calculated wavevectors. phonopy interpolates between them, and the scripts sum over its modes."}, "notes": ["Harmonic phonons with r²SCAN+rVV10, by frozen waves at 12 distinct wavevectors, interpolated by phonopy from a superlattice that is at least 15 Å across. The LO–TO splitting is from Born charges and ε∞ found by perturbation theory with r²SCAN.", "Dispersion: every mode's frequency in cm⁻¹ along three lines from Γ, in the reciprocal axes of the conventional cell, up to the wave that doubles the primitive cell. A point with * is interpolated. At ζ = 0 the modes have the field of a long wave along that line."], "structure": {"origin_choice": 2, "cell": {"a": 3.919, "c": 8.161}, "sites": [["Bi", "2c", 0.25, 0.25, 0.1525], ["O", "2a", 0.75, 0.25, 0], ["Br", "2c", 0.25, 0.25, 0.6576]], "relaxed_in": "r²SCAN+rVV10", "starting_structure": "a measured one from the Crystallography Open Database"}, "values": {"has_no_imaginary_phonon_by_r²SCAN+rVV10": true, "lowest_optical_phonon_at_Γ_(negative_if_imaginary)_by_r²SCAN+rVV10_in_cm⁻¹": 62, "highest_phonon_at_Γ_without_the_LO_shift_by_r²SCAN+rVV10_in_cm⁻¹": 472, "lowest_phonon_among_the_waves_that_double_the_cell_(negative_if_imaginary)_by_r²SCAN+rVV10_in_cm⁻¹": 20, "most_imaginary_phonon_(negative_or_0_if_there_is_none)_by_r²SCAN+rVV10_in_cm⁻¹": 0, "top_of_the_phonon_spectrum_by_r²SCAN+rVV10_in_cm⁻¹": 526, "mean_phonon_frequency_by_r²SCAN+rVV10_in_cm⁻¹": 191, "ratio_of_the_lowest_phonon_gap's_upper_edge_to_its_lower_(1_if_there_is_no_gap)_by_r²SCAN+rVV10": 1.5, "zero-point_energy_by_r²SCAN+rVV10_in_meV_per_atom": 35.6, "vibrational_entropy_at_298_K_by_r²SCAN+rVV10_in_J/(K·mol_of_atoms)": 35.2, "harmonic_heat_capacity_at_298_K_by_r²SCAN+rVV10_in_J/(K·mol_of_atoms)": 22.6}, "notes_on_the_results": {"notes": ["Stability: no mode is imaginary at the wavevectors that were calculated, and the interpolation finds none between them, though it can miss a weak instability to a uniform strain.", "At Γ the optical modes are at 62 (×2), 67 (×2), 91 (×2), 105, 115, 166, 271 (×2), 388, 434 (×2) and 472 cm⁻¹. That is without the field of a longitudinal wave, with which the highest is 526 cm⁻¹. No mode elsewhere is higher.", "On the zone's boundary, where a wave doubles the cell, the lowest mode at each point is 20 cm⁻¹ at Z, 60 cm⁻¹ at R, 60 cm⁻¹ at X, 71 cm⁻¹ at M and 73 cm⁻¹ at A. The softest has 86% of its kinetic energy on Bi and 10% on Br, and moves the atoms mostly perpendicular to c. Bi moves furthest.", "Branches, with each element's share of their kinetic energy: 12 from 0 to 166 cm⁻¹ (50% Br, 49% Bi); 6 from 248 to 526 cm⁻¹ (98% O). The gap between them is 82 cm⁻¹ wide, and the frequency of its upper edge is 1.50 times that of its lower edge.", "The mean frequency is 191 cm⁻¹. By element it is 97 for Bi, 377 for O and 101 for Br. At 298 K the root-mean-square displacement along one axis, averaged over all directions, is 0.093 Å for Bi, 0.090 Å for O and 0.109 Å for Br.", "The zero-point energy is 35.6 meV per atom, and the vibrational free energy, with it, is −23 meV per atom at 298 K, −162 at 600 K and −404 at 1000 K. At 298 K the entropy is 35.2 and the heat capacity at constant volume 22.6 J/(K·mol of atoms), which is 91% of 3R. These leave out anharmonicity and thermal expansion.", "Along (ζ, 0, 0), ζ = 0: 0 (×3), 62, 67 (×2), 91 (×2), 105, 115, 121, 166, 271, 388, 425, 434 (×2), 472; ζ = 1/8*: 18, 27, 41, 66, 67, 79, 92, 93, 108, 108, 127, 160, 283, 385, 423, 426, 431, 468; ζ = 1/4: 37, 45, 65, 72, 76, 92, 95, 96, 99, 125, 133, 147, 312, 378, 403, 415, 420, 457; ζ = 3/8*: 54, 54, 63, 79, 88, 93, 97, 97, 103, 125, 145, 146, 346, 371, 382, 403, 410, 439; ζ = 1/2: 60 (×2), 70 (×2), 92 (×2), 95 (×2), 113 (×2), 152 (×2), 371 (×2), 378 (×2), 419 (×2).", "Along (ζ, ζ, 0), ζ = 0: as above; ζ = 1/8*: 26, 28, 60, 67, 74, 85, 94, 94, 105, 109, 132, 156, 264, 381, 420, 420, 437, 467; ζ = 1/4: 51, 54, 75, 85, 86, 95, 97, 101, 111, 118, 130, 151, 250, 366, 375, 377, 454, 469; ζ = 3/8*: 68, 70, 85, 88, 89, 98, 100, 108 (×2), 122, 145, 157, 252, 304, 336, 337, 476, 480; ζ = 1/2: 71 (×2), 90 (×2), 97 (×2), 110 (×2), 111 (×2), 158 (×2), 259 (×2), 316 (×2), 488 (×2).", "Along (0, 0, ζ), ζ = 0: 0 (×3), 62 (×2), 67 (×2), 91 (×2), 115, 128, 166, 271 (×2), 388, 434 (×2), 526; ζ = 1/8*: 8 (×2), 10, 63 (×2), 68 (×2), 90 (×2), 112, 130, 166, 271 (×2), 388, 434 (×2), 526; ζ = 1/4*: 15 (×2), 19, 65 (×2), 69 (×2), 88 (×2), 107, 134, 165, 271 (×2), 388, 434 (×2), 526; ζ = 3/8*: 19 (×2), 25, 66 (×2), 72 (×2), 84 (×2), 102, 137, 165, 271 (×2), 388, 434 (×2), 526; ζ = 1/2: 20 (×2), 28, 66 (×2), 75 (×2), 81 (×2), 101, 138, 165, 271 (×2), 388, 434 (×2), 526."]}, "run_times": {"this_calculation": ["r²SCAN+rVV10 single point, 20 runs: from 20 s (6 atoms, 128 k-points) to 2.4 min (12 atoms, 64 k-points) on 4 vCPUs, summing to 27 min.", "r²SCAN+rVV10 single point, 18 runs (24 atoms, 32 k-points): 50 s to 1.7 min each on 16 vCPUs, summing to 22 min.", "r²SCAN DFPT permittivity and Born charges with their ground state (6 atoms, 128 k-points, 128-point k-mesh for the field's response in a reduced basis): 60 s on 4 vCPUs (AMD EPYC).", "phonopy, phonon spectrum and thermal properties from given force constants (6 atoms): 2 s on 4 vCPUs (AMD EPYC).", "phonopy, phonon dispersion from given force constants (6 atoms): 2 s on 4 vCPUs (AMD EPYC).", "Together these used 7.7 vCPU-hours."]}}